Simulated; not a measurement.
{"property": "XPS core-level shifts at a defect", "host": "zinc-blende GaP", "formula": "GaP", "space_group": "F-43m", "defect": "Cd on a site of Ga next to a vacancy of P", "symbol": "Cd_Ga–v_P(-2)", "charge": -2, "series": ["Core-level shifts of Cd in zinc-blende GaP", "Core-level shifts of the host's atoms around a guest on a site of Ga next to a vacancy of P in zinc-blende GaP"], "method": "Every value is calculated by DFT, and not measured, in the plane-wave PAW program VASP 6.6.1. The cell has 216 sites, on a lattice from r²SCAN in our DFT code, with one mean-value k-point, a cutoff of 410 eV, a finer grid for the density than usual and the PAW files Cd, Ga_GW and P_GW. The Ga that gets a hole has Ga_d_GW instead, whose d shell is in the valence, both with the hole and without, but not in the relaxation or the table of atoms. The start is the lowest state of this charge in an earlier search of many sites, shapes and spins, in r²SCAN and HSE06. Its relaxation is in the meta-GGA r²SCAN, as a closed shell. That state's bonds, charges and core levels are used to choose at most three atoms, within 5.5 Å of the defect. On that structure, r²SCAN, the screened hybrid HSE06 and the GGA PBEsol give each one's binding energy as the difference of two total energies (ΔSCF), without and with a whole core hole. Its electron leaves the cell, the valence electrons relax, and the atoms and the other core electrons are held. The hole has no spin, and there is no spin–orbit coupling. Such an energy holds a constant of the PAW file, so only its shift is given, from a reference in the same supercell. Our own code aligns each cell with the perfect one by its far atoms' core levels, and takes out the potential of a charged defect's images, as Kumagai and Oba's point charges (Phys. Rev. B 89, 195205) in the crystal's calculated static permittivity. Bader charges are from critic2, with the smooth valence density summed in the whole density's basins, so they can differ from all-electron ones. The warm-ups start from neutral atoms' density, which in a charged cell draws a harmless warning from VASP's mixer (BRMIX).", "definitions": "A positive shift is to a higher binding energy. It's that between two peaks of one sample, with one Fermi level, in the limit of few defects. A defect that moves the Fermi level also moves all the peaks together, which isn't counted. A charged defect's own potential is counted, with no screening by free carriers or by a nearby defect of the other sign. The initial-state part is from the Kohn–Sham core level in the ground state, and the screening part is the rest, which is negative where the electrons screen the hole better than at the reference. The final state is the one that an SCF with a closed shell reached, and there are no satellites, widths or intensities. Few atoms lie beside a dilute defect, so a shift doesn't show that its peak could be seen. A small v is a vacancy.", "lab_check": "This method missed its lab check, whose mark was a mean miss of 25%. On 36 shifts of a host's atom with one or two known bonds changed, r²SCAN's mean miss was 0.63 eV, or 56% of the measured shifts' mean size (59% in HSE06 and 52% in PBEsol). Of the 34 that were measured at 0.3 eV or more, it gave 33 the right sign and 1 almost no shift, but it gave the smaller shift of Si–H in silicon the wrong sign. All are lines of O, C, Si, Ge or As, so no metal's line was checked, and none was measured at a lone defect in a bulk crystal. They are of the same bond at a surface, at an interface or in a film, where its strain, screening and charge differ. Our shift was too large in 13 of the 14 where our defect was charged (mostly O–H), and too small in 15 of the 22 where it was neutral. On 6 shifts between two forms of a guest, mostly in heavily doped or implanted samples, r²SCAN's mean miss was 2.55 eV (89%), with every sign right. Most of that miss is from two shifts in SiO₂ between forms of opposite charge, which it made about 2.5 times too large.", "known_error": "In our tests in r²SCAN, a cell about twice as large moved 35 shifts at 16 charged defects by a mean 0.02 eV (1.5% of their mean size) and at most 0.08, and 12 shifts at 6 neutral ones by a mean 0.04 eV (6%) and at most 0.15, at a deep defect in silicon. A cutoff of 600 eV with harder PAW files for the light elements moved 20 shifts by a mean 0.01 eV (0.7%). Like atoms' core levels in the perfect cells differ by up to 0.04 eV, and mostly by under 0.01, so a shift of under 0.1 eV means little. Searching 61 defects again, with three times the random moves, found a lower state at 7 of their 183 stable charges (4%).", "notes": ["With one k-point, atoms that should be alike beside a deep defect in silicon can differ in their places and shifts, and the most shifted of them is the one given. This host has shown the same error.", "In our tests on a few gas molecules, the frozen core of this PAW file for P made P 2p shifts about 8% larger than all-electron ΔSCF's in PySCF."], "lines": [{"line": "Cd 3d", "atom": "Cd1", "which": "the defect's own Cd", "neighbours_in_r²SCAN": "3 P at 2.59 to 2.74 Å and 3 Ga at 2.74 to 3.19 Å", "Bader_charge_in_r²SCAN_e": 0.5, "against": "the line of Cd_Ga(-1) in the same crystal", "shift_eV": {"r²SCAN": -0.08, "HSE06": -0.07, "PBEsol": -0.12}, "agreement_between_methods": "The three methods don't settle the sign, as at least one is within 0.1 eV of zero. They span 0.05 eV.", "parts_in_r²SCAN_eV": {"initial_state": -0.07, "screening": -0.01}, "alignment_and_images_included_in_r²SCAN_eV": -0.25, "reference_sites_in_r²SCAN": [{"neighbours": "4 P at 2.49 Å", "Bader_charge_e": 0.57}]}, {"line": "Ga 2p", "atom": "Ga4", "which": "the Ga whose bonds the defect changes most, or one of several such, which is on or near a site of its own, 2.1 Å from the nearest part of the defect", "neighbours_in_r²SCAN": "3 P at 2.41 to 2.51 Å and 1 Cd at 2.74 Å", "Bader_charge_in_r²SCAN_e": 0.44, "against": "the line of Ga in the perfect crystal", "shift_eV": {"r²SCAN": -1.29, "HSE06": -1.29, "PBEsol": -1.19}, "agreement_between_methods": "The three methods agree on the sign. They span 0.10 eV, or 8% of their mean size.", "parts_in_r²SCAN_eV": {"initial_state": -1.15, "screening": -0.14}, "alignment_and_images_included_in_r²SCAN_eV": -0.47, "reference_sites_in_r²SCAN": [{"neighbours": "4 P at 2.36 Å", "Bader_charge_e": 0.8}]}, {"line": "P 2p", "atom": "P5", "which": "the P whose bonds the defect changes most, or one of several such, which is on or near a site of its own, 2.6 Å from the nearest part of the defect", "neighbours_in_r²SCAN": "3 Ga at 2.32 to 2.33 Å and 1 Cd at 2.59 Å", "Bader_charge_in_r²SCAN_e": -0.8, "against": "the line of P in the perfect crystal", "shift_eV": {"r²SCAN": -1.03, "HSE06": -1.05, "PBEsol": -0.94}, "agreement_between_methods": "The three methods agree on the sign. They span 0.11 eV, or 11% of their mean size.", "parts_in_r²SCAN_eV": {"initial_state": -0.97, "screening": -0.06}, "alignment_and_images_included_in_r²SCAN_eV": -0.46, "reference_sites_in_r²SCAN": [{"neighbours": "4 Ga at 2.36 Å", "Bader_charge_e": -0.8}]}], "structure_in_r²SCAN": {"shape": "One Cd lies 0.75 Å from a 4-fold site of Ga, with 3 P at 2.59 to 2.74 Å and 3 Ga at 2.74 to 3.19 Å. A 4-fold site of P is empty, 1.69 Å from the Cd. Of the host's other atoms, these have drawn together: Ga–Ga from 3.86 to 2.79 Å.", "largest_force_eV_per_Å": 0.02, "triplet_above_the_closed_shell_at_this_structure_and_k_point_eV": 0.88, "references": {"Cd_Ga(-1)": "One Cd lies on a 4-fold site of Ga, with 4 P at 2.49 Å."}, "primitive_cell_Å": ["2.7260 -2.7260 0.0000", "-2.7260 0.0000 -2.7260", "2.7260 2.7260 0.0000"], "supercell_matrix": [[-3, -6, -3], [-3, 0, 3], [-3, 0, -3]], "nearest_image_Å": 16.4}, "run_times": ["r²SCAN relaxation in VASP, with core levels and a triplet's single point, 2 runs (215 to 216 atoms): 1,177 to 2,639 s each on 16 vCPUs (AMD EPYC).", "r²SCAN relaxation of the perfect cell in VASP, with core levels (216 atoms): 505 s on 16 vCPUs (AMD EPYC).", "r²SCAN single point in VASP, and its Bader charges in critic2, 3 runs (215 to 216 atoms): 687 to 1,089 s each on 16 vCPUs (AMD EPYC, Intel Xeon).", "r²SCAN single points without a core hole and with each, in VASP, from a semilocal warm-up, 5 runs (215 to 216 atoms): 826 to 2,624 s each on 16 vCPUs (AMD EPYC, Intel Xeon).", "HSE06 single point without a core hole, in VASP, from a semilocal warm-up, 5 runs (215 to 216 atoms): 1,700 to 2,246 s each on 16 vCPUs (AMD EPYC).", "HSE06 single point with a core hole, in VASP, from a semilocal warm-up, 6 runs (215 to 216 atoms): 1,322 to 2,580 s each on 16 vCPUs (AMD EPYC, Intel Xeon).", "PBEsol single points without a core hole and with each, in VASP, from a semilocal warm-up, 5 runs (215 to 216 atoms): 366 to 777 s each on 16 vCPUs (AMD EPYC).", "PBEsol single point without a core hole, in VASP, from a semilocal warm-up (216 atoms): 176 s on 16 vCPUs (Intel Xeon)."]}